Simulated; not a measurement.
{"formula": "ZnS", "space_group": "P3m1", "property": "lattice thermal conductivity", "of": {"temperature_K": 600}, "method": {"name": "the phonons' Boltzmann equation with three-phonon, four-phonon and isotope scattering, and wave-like tunnelling between branches, on forces from r²SCAN", "program": "The DFT code, phono3py 4.13 and FourPhonon 1.3, with our own scripts for the force constants", "known_error": "Our test against measurement left out runs that failed such a check."}, "notes": ["Wavevectors q are in the reciprocal axes of the conventional cell.", "The remaining notes are on the crystal's structure and ground state.", "The gap in r²SCAN is typically 20 to 30% too narrow, by our tests."], "caution": "Some of these results are doubtful; see the notes after them.", "structure": {"cell": {"a": 3.81, "c": 62.288}, "sites": [["Zn", "1a", 0, 0, 0], ["Zn", "1a", 0, 0, 0.1001], ["Zn", "1a", 0, 0, 0.2001], ["Zn", "1a", 0, 0, 0.3501], ["Zn", "1a", 0, 0, 0.5001], ["Zn", "1a", 0, 0, 0.6501], ["Zn", "1a", 0, 0, 0.8], ["Zn", "1b", "1/3", "2/3", 0.1501], ["Zn", "1b", "1/3", "2/3", 0.3], ["Zn", "1b", "1/3", "2/3", 0.4001], ["Zn", "1b", "1/3", "2/3", 0.6], ["Zn", "1b", "1/3", "2/3", 0.7001], ["Zn", "1b", "1/3", "2/3", 0.85], ["Zn", "1b", "1/3", "2/3", 0.9501], ["Zn", "1c", "2/3", "1/3", 0.05], ["Zn", "1c", "2/3", "1/3", 0.2501], ["Zn", "1c", "2/3", "1/3", 0.45], ["Zn", "1c", "2/3", "1/3", 0.5501], ["Zn", "1c", "2/3", "1/3", 0.7501], ["Zn", "1c", "2/3", "1/3", 0.9], ["S", "1a", 0, 0, 0.0626], ["S", "1a", 0, 0, 0.1627], ["S", "1a", 0, 0, 0.3125], ["S", "1a", 0, 0, 0.4625], ["S", "1a", 0, 0, 0.6126], ["S", "1a", 0, 0, 0.7626], ["S", "1a", 0, 0, 0.9625], ["S", "1b", "1/3", "2/3", 0.1126], ["S", "1b", "1/3", "2/3", 0.2626], ["S", "1b", "1/3", "2/3", 0.3626], ["S", "1b", "1/3", "2/3", 0.5626], ["S", "1b", "1/3", "2/3", 0.6627], ["S", "1b", "1/3", "2/3", 0.8125], ["S", "1b", "1/3", "2/3", 0.9126], ["S", "1c", "2/3", "1/3", 0.0125], ["S", "1c", "2/3", "1/3", 0.2126], ["S", "1c", "2/3", "1/3", 0.4126], ["S", "1c", "2/3", "1/3", 0.5126], ["S", "1c", "2/3", "1/3", 0.7126], ["S", "1c", "2/3", "1/3", 0.8625]], "relaxed_in": "r²SCAN", "starting_structure": "a measured one from the Crystallography Open Database"}, "values": {"conductivity_W_per_m_K": null}, "ground_state": {"method": "r²SCAN", "program": "dft", "energy_above_hull_meV_per_atom": 0, "magnetic_order": "none"}, "notes_on_the_results": {"notes": ["The conductivity isn't settled, since the mesh of phonons is too coarse for it.", "The solution itself came to 10.3 W/(m K), as a mean over directions. That and the figures below may be far off, and count as no values. The force constants were fitted to the forces in 48 randomly displaced supercells, with Born charges found by perturbation theory with r²SCAN.", "By direction, the solution came to 9.22 W/(m K) in the plane of a and b, and 12.3 along c. These values by direction aren't settled, since the mesh of phonons is too coarse for them.", "The heat capacity is 2.06 MJ/(m³ K). In displacements as large as classical thermal motion's, the cubic forces are 29% of the harmonic ones. The strongest bonds set that figure, which says little of a loosely held atom. Over all the modes, most of which carry little heat, the phonons' widths are on average 4.1% of their frequencies. Four-phonon collisions make 30% of the scattering of those that carry the heat.", "Half of the heat is carried by phonons below 53 cm⁻¹, and nine tenths below 121, in a spectrum that reaches 342 and whose widest gap runs from 206 to 272. Half is carried by free paths of over 97 nm, in modes that hold 1.1% of the heat capacity. Half is carried by phonons that are faster than 2.4 km/s, and half by those that live longer than 43 ps. These medians follow whichever modes still carry the heat, so more scattering can raise them.", "By frequency, in steps of 20 cm⁻¹ from zero, the shares of the heat are 11, 25, 21, 21, 10, 2, 5 and 4%, with 2% above 160. By branch, counted from the lowest at each wavevector, the first 6 carry 9, 9, 6, 5, 5 and 4%, and the other 114 together 62%.", "These are the 8 modes with the largest shares of the heat on this mesh of 147 wavevectors, each with its number of equivalent wavevectors, its frequency, speed and lifetime, and their joint share: branch 8 at q = (0, 0, 1/3), ×2, 21 cm⁻¹, 5.9 km/s, 160 ps, 4.7%; branch 2 at q = (1/7, 0, 0), ×6, 38 cm⁻¹, 2.2 km/s, 63 ps, 2.6%; branch 25 at q = (1/7, 0, 0), ×6, 78 cm⁻¹, 4.3 km/s, 15 ps, 2.5%; branch 4 at q = (0, 0, 1/3), ×2, 10 cm⁻¹, 2.7 km/s, 410 ps, 2.5%; branch 3 at q = (0, 0, 1/3), ×2, 10 cm⁻¹, 2.7 km/s, 410 ps, 2.5%; branch 1 at q = (1/7, 0, 1/3), ×6, 38 cm⁻¹, 2.4 km/s, 51 ps, 2.4%; branch 2 at q = (1/7, 0, 1/3), ×6, 39 cm⁻¹, 2.2 km/s, 59 ps, 2.4%; branch 2 at q = (0, 1/7, 1/3), ×6, 39 cm⁻¹, 2.2 km/s, 59 ps, 2.4%. The modes nearest Γ also stand for the longer waves that the mesh misses, so their shares, and those of the lowest frequencies, depend on the mesh. The four-phonon rates are sampled at random, so the lifetime and share of a mode that is scattered mostly that way can be far off.", "It would be 51% higher without four-phonon scattering, 3% higher with one isotope of each element, and the same by relaxation times, which treat every collision as resisting the flow. Tunnelling between modes gives 6% of it, or 0.61 W/(m K), which is left out of the shares of the heat above. Our own correction for the longest sound waves, which phono3py's mesh samples poorly, has taken 15% off the conductivity. In grains of 100 nm, whose walls scatter every phonon, it is 5.48 W/(m K), or 53% as much. That includes 0.61 W/(m K) of tunnelling, which was calculated again with the walls' scattering added to the modes' widths. Of the heat in those grains, tunnelling aside, half is carried below 74 cm⁻¹ and nine tenths below 139, and the lowest three branches carry 15%. Tunnelling isn't calculated again for the mean values without four-phonon scattering and with one isotope of each element, but is held at 0.61 W/(m K).", "By the fitted force constants, the lowest optical mode at Γ is 14 cm⁻¹, moving the atoms mostly perpendicular to c, with 67% of its kinetic energy on Zn and 33% on S; and the lowest mode of the waves that double the cell, at A, is 7 cm⁻¹, moving the atoms mostly perpendicular to c, with 67% of its kinetic energy on Zn and 33% on S. Under 40 cm⁻¹ the fit can be off by tens of cm⁻¹, and can hide a weak instability. A mode can be low because its atoms are heavy, so these shares needn't show which atom is held most loosely.", "At 600 K its phonons are strongly damped. Heat then also shifts their frequencies, which is left out, and can change the value by a third or more.", "In its harmonic spectrum, by frozen waves, a mode at Γ or on the zone's boundary is too soft, beside the calculation's noise, to be sure of its frequency or that it's real."]}, "run_times": {"this_property": ["Drawing of randomly displaced supercells: 4 s on 4 vCPUs (AMD EPYC).", "r²SCAN single point, 52 runs: from 22 s (120 atoms, 9 k-points) to 4.8 min (200 atoms, 12 k-points) on 16 vCPUs, summing to 85 min.", "r²SCAN DFPT permittivity and Born charges with their ground state (40 atoms, 49 k-points, further k-points of its own for the field's response): 3.0 min on 16 vCPUs (AMD EPYC).", "phono3py and FourPhonon, phonon Boltzmann transport with three-phonon scattering and randomly sampled four-phonon processes, after a fit of force constants to given forces (40 atoms, 147 three-phonon q-points): 25 min on 16 vCPUs (AMD EPYC).", "Together these used 30 vCPU-hours."]}}